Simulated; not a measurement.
{"formula": "Mg6CoO8", "space_group": "Fm-3m", "property": "altermagnetism and spin splitting", "method": {"name": "r²SCAN+U (U = 2.3 eV on Co)", "program": "dft", "known_error": "Its classing of a given order agreed with a second analysis for all 137 antiferromagnets in our tests, so it is as sure as the calculated order and structure."}, "notes": ["These values belong to the calculated collinear order, which may well not be the real one, and another order would have others.", "The remaining notes are on the crystal's structure and ground state.", "In our tests on oxides, the gap in r²SCAN with a U missed measured ones by 0.5 eV on average, and was about as often too wide as too narrow.", "r²SCAN+U can choose the wrong magnetic order, or give one to a crystal that really has none."], "structure": {"cell": {"a": 8.338}, "sites": [["Mg", "24d", 0, 0.25, 0.25], ["Co", "4a", 0, 0, 0], ["O", "8c", 0.25, 0.25, 0.25], ["O", "24e", 0.2278, 0, 0]], "relaxed_in": "r²SCAN+U (U = 2.3 eV on Co)", "starting_structure": "a calculated one from the Alexandria database"}, "values": {"is_altermagnet": false, "largest_spin_moment_within_a_sphere_μB": 1.05}, "ground_state": {"method": "r²SCAN+U", "program": "dft", "energy_above_hull_meV_per_atom": 0, "magnetic_order": "antiferromagnetic"}, "notes_on_the_results": {"notes": ["In the calculated order, spins are opposed in 2/3 of the Co–Co pairs at 5.90 Å and in none at 8.34 Å. The real crystal's pattern can be another.", "It isn't an altermagnet, since a translation takes one spin's atoms to the other's, which makes the two spins' bands the same at every k-point. None of the orders that were searched is one."]}}